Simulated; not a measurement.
{"material": "amorphous Si₂₉Ge₁₁Te₆₀", "family": "selector and phase-change alloys", "design": {"base": "Te", "second": "Ge", "second_percent": 11, "third": "Si", "third_percent": 29, "fourth": null, "fourth_percent": 0}, "nominal_atomic_percent": {"Ge": 11.0, "Si": 29.0, "Te": 60.0}, "method": "One cell of this glass, which learned potentials quenched from the melt and DFT then relaxed. One cell's values scatter about the glass's. The melts were cooled under a load, which was chosen to bring six trial glasses near their measured densities. So fast a quench leaves more disorder than a real glass has, and the composition may really crystallise or unmix. VASP then calculated the cells in r²SCAN+rVV10 at one k-point, without spin. A cell counts as relaxed if no force is over 0.15 eV/Å. A learned potential proposes how the ions follow a strain or a field, and directions in which it slides are pinned. That can leave one cell's modulus a fifth too high. The moduli are Voigt's averages, an upper bound. Neighbours are counted within 0.4 Å of the sum of their covalent radii but not across four-membered rings, and their means are over the atoms. The mean bond length averages each kind of bond's median. The formation energy is from the elements' crystals and molecules, whose runs had their own cutoff and k-meshes, with no correction. The electrons' responses are plain r²SCAN's. The spectrum is of independent electrons on a finer mesh, with the empty bands raised by HSE06's shift. Tauc's line is fitted where α is 100,000 to 400,000 per cm. The index is at 1550 nm, from that spectrum alone. The index leaves out the defects' absorption, below the Tauc gap or under 0.25 eV in r²SCAN. A nearly gapless cell's index can be a fifth from the others'.", "check_against_measurements": {"summary": "Against measurements on chalcogenide films and glasses, this method's mean error, and its root-mean-square error in a change, were: density 3% low and 4% (32 cases, and 1 with no value); Young's modulus 14% low and 20% (32 cases); index 7% high and 11% (18 cases); dielectric constant κ 4% high and 24% (8 cases, and 2 with no value); Tauc gap 22% low and 29% (27 cases). Over amorphous materials of all sorts, they were 1% high and 2% for 50 bond lengths, and 1% high and 13% for 53 coordination numbers. Between like materials the Tauc gap did no better than predicting no change. There were too few cases to judge dielectric constant κ. No formation energy or thermal conductivity was compared.", "properties": {"density": {"bar": "met", "least_change_taken_as_resolved": "10%"}, "Young's modulus": {"bar": "missed, with an error in a change of 20%, against a bar of 13% and 44% for predicting no change", "least_change_taken_as_resolved": "22%"}, "refractive index": {"bar": "missed, with an error in a change of 11%, against a bar of 3.5% and 22% for predicting no change", "least_change_taken_as_resolved": "13%"}, "mean bond length": {"bar": "missed, with an error in a change of 2.7% among films, against a bar of 2% and 22% for predicting no change", "least_change_taken_as_resolved": "4%"}, "mean coordination number": {"bar": "missed, with an error in a change of 13% (15% among films), against a bar of 10% and 69% for predicting no change", "least_change_taken_as_resolved": "17%"}}, "failed": {"Tauc gap, between like materials": "an error in a change of 29%, against a bar of 9% and 24% for predicting no change"}}, "atoms_in_the_cell": {"Ge": 11, "Si": 29, "Te": 60}, "density_g_per_cm3": 4.451, "youngs_modulus_gpa": 17.186, "mean_coordination": 2.8, "mean_bond_length_angstrom": 2.552, "formation_energy_ev_per_atom": 0.034, "static_dielectric_constant": 13.085, "refractive_index": 3.099, "tauc_gap_ev": 1.019, "bulk_modulus_gpa": 13.824, "shear_modulus_gpa": 6.647, "electronic_dielectric_constant": 8.865, "hse06_gap_between_levels_at_gamma_ev": 1.024, "failures": [], "structure_from_the_learned_potential": {"cubic_cell_side_angstrom": 15.051, "positions_angstrom": {"Ge": [[4.527, 12.688, 5.259], [2.367, 8.82, 2.762], [9.193, 7.365, 2.048], [13.045, 14.218, 13.659], [14.97, 4.803, 6.557], [7.939, 2.398, 3.646], [14.242, 1.97, 9.064], [13.137, 13.611, 2.302], [11.313, 14.891, 8.795], [1.446, 1.046, 14.651], [1.501, 6.707, 6.619]], "Si": [[15.051, 7.927, 14.845], [2.076, 6.993, 14.199], [12.35, 11.685, 10.809], [5.231, 5.202, 9.658], [2.343, 8.445, 9.328], [12.204, 11.617, 7.193], [7.305, 5.621, 10.745], [9.848, 9.655, 2.033], [5.905, 14.642, 5.552], [5.025, 11.004, 8.646], [2.863, 0.188, 3.804], [3.611, 6.776, 10.556], [11.167, 1.151, 0.99], [11.546, 8.834, 14.407], [5.717, 10.567, 5.371], [12.414, 3.48, 9.278], [6.355, 2.198, 11.762], [5.469, 13.834, 11.221], [3.291, 9.74, 7.583], [4.836, 2.46, 1.307], [2.365, 13.071, 6.354], [0.327, 5.933, 2.936], [6.958, 10.249, 3.391], [13.483, 2.732, 12.788], [4.613, 10.329, 10.898], [4.945, 8.22, 11.833], [4.946, 13.382, 8.946], [8.048, 5.141, 6.945], [4.955, 1.491, 13.45]], "Te": [[9.104, 7.1, 5.737], [10.293, 10.797, 13.394], [3.716, 13.013, 2.812], [0.171, 13.882, 0.449], [14.85, 3.81, 4.11], [7.43, 7.953, 11.665], [13.459, 8.137, 12.884], [4.581, 2.807, 10.065], [0.291, 7.965, 4.45], [1.253, 3.19, 8.133], [9.234, 5.673, 9.125], [0.704, 10.015, 0.935], [11.168, 2.164, 13.662], [6.625, 7.846, 2.532], [8.151, 10.044, 0.058], [12.417, 4.939, 7.247], [12.257, 9.899, 1.563], [10.241, 2.172, 9.388], [4.011, 3.654, 14.311], [10.084, 6.749, 14.702], [7.638, 14.853, 3.727], [13.676, 6.29, 1.154], [4.294, 8.53, 5.584], [5.545, 5.48, 7.174], [11.436, 9.264, 7.635], [10.123, 13.111, 7.37], [5.996, 11.717, 12.465], [10.148, 5.628, 3.683], [12.7, 1.15, 2.937], [9.319, 10.874, 4.106], [13.072, 11.633, 4.891], [6.05, 0.465, 0.422], [1.89, 5.615, 12.063], [2.075, 10.368, 10.98], [6.3, 11.832, 1.514], [4.228, 1.445, 5.48], [8.783, 2.841, 6.098], [14.011, 11.877, 8.992], [0.752, 14.38, 4.837], [13.444, 0.235, 7.376], [7.203, 10.502, 7.436], [0.075, 7.689, 8.643], [2.609, 6.165, 1.662], [2.418, 1.974, 2.086], [4.134, 8.445, 14.23], [14.75, 0.981, 11.448], [5.963, 3.993, 2.943], [10.916, 13.718, 0.539], [6.821, 14.728, 7.878], [12.927, 4.769, 11.366], [7.642, 0.067, 11.401], [10.723, 9.75, 10.282], [14.906, 3.209, 14.778], [11.151, 13.872, 11.206], [13.694, 11.692, 12.959], [2.585, 14.232, 8.597], [1.258, 10.839, 6.479], [9.327, 2.84, 1.455], [7.846, 4.013, 12.603], [3.422, 14.927, 12.274]]}}, "structure_relaxed_by_dft": {"cubic_cell_side_angstrom": 15.122, "positions_angstrom": {"Ge": [[4.535, 12.725, 5.214], [2.462, 8.857, 2.788], [9.256, 7.376, 2.129], [12.939, 14.479, 13.681], [15.116, 4.769, 6.525], [7.924, 2.441, 3.637], [14.349, 1.931, 9.042], [12.994, 13.687, 2.281], [11.437, 14.932, 8.861], [1.392, 0.97, 14.626], [1.597, 6.667, 6.627]], "Si": [[0.078, 7.995, 14.954], [2.149, 7.054, 14.277], [12.344, 11.778, 10.978], [5.216, 5.226, 9.694], [2.362, 8.461, 9.354], [12.213, 11.548, 7.397], [7.294, 5.612, 10.764], [9.97, 9.649, 2.176], [5.892, 14.693, 5.51], [5.006, 11.044, 8.653], [2.833, 0.09, 3.684], [3.626, 6.812, 10.578], [11.194, 1.352, 1.019], [11.713, 8.941, 14.644], [5.733, 10.624, 5.361], [12.542, 3.471, 9.215], [6.34, 2.2, 11.795], [5.47, 13.894, 11.185], [3.268, 9.788, 7.615], [4.81, 2.486, 1.286], [2.358, 13.068, 6.312], [0.426, 5.959, 2.913], [7.022, 10.302, 3.42], [13.583, 2.822, 12.784], [4.637, 10.377, 10.904], [4.972, 8.266, 11.831], [4.925, 13.419, 8.914], [8.086, 5.127, 6.979], [4.961, 1.477, 13.496]], "Te": [[9.164, 7.078, 5.781], [10.622, 11.091, 13.768], [3.783, 13.012, 2.719], [0.038, 14.0, 0.551], [15.02, 3.816, 4.073], [7.445, 7.998, 11.547], [13.559, 8.244, 13.029], [4.517, 2.859, 10.173], [0.383, 7.959, 4.48], [1.302, 3.103, 8.061], [9.255, 5.561, 9.179], [0.79, 10.096, 0.958], [11.279, 2.391, 13.751], [6.691, 7.882, 2.619], [8.3, 10.06, 0.116], [12.556, 4.916, 7.169], [12.417, 9.891, 1.8], [10.355, 2.172, 9.327], [4.023, 3.663, 14.333], [10.151, 6.915, 14.8], [7.663, 14.953, 3.708], [13.833, 6.318, 1.15], [4.263, 8.616, 5.578], [5.592, 5.568, 7.232], [11.355, 9.245, 7.96], [10.13, 13.035, 7.686], [6.103, 11.772, 12.378], [10.241, 5.622, 3.737], [12.631, 1.17, 3.021], [9.366, 10.921, 4.207], [13.057, 11.721, 5.094], [6.109, 0.524, 0.414], [1.879, 5.735, 12.105], [2.085, 10.411, 11.002], [6.479, 11.848, 1.454], [4.165, 1.377, 5.38], [8.799, 2.821, 6.094], [14.042, 11.836, 9.191], [0.747, 14.305, 4.739], [13.592, 0.094, 7.422], [7.182, 10.512, 7.452], [0.115, 7.683, 8.611], [2.718, 6.195, 1.656], [2.384, 1.896, 1.976], [4.258, 8.448, 14.256], [14.762, 0.984, 11.461], [5.887, 4.003, 2.978], [10.81, 14.035, 0.452], [6.782, 14.808, 7.857], [13.073, 4.82, 11.272], [7.638, 0.088, 11.353], [10.695, 9.862, 10.62], [15.06, 3.255, 14.742], [11.149, 13.997, 11.328], [13.612, 11.876, 13.199], [2.576, 14.258, 8.552], [1.182, 10.868, 6.584], [9.302, 2.976, 1.445], [7.774, 4.051, 12.668], [3.453, 14.909, 12.366]]}}, "run_times": ["melt and quench on a learned NEP in LAMMPS, and an anneal on PET-MAD-S 1.6, 6 runs (100 atoms): 627 to 653 s each on 4 vCPUs (Intel Xeon).", "r²SCAN+rVV10 relaxation in VASP, 6 runs (100 atoms): 670 to 1,187 s each on 16 vCPUs (AMD EPYC, Intel Xeon).", "r²SCAN response to a field in VASP, 3 runs (100 atoms): 1,492 to 1,726 s each on 16 vCPUs (AMD EPYC, Intel Xeon).", "r²SCAN+rVV10 force constants in VASP, 3 runs (100 atoms): 632 to 1,217 s each on 16 vCPUs (AMD EPYC, Intel Xeon).", "r²SCAN+rVV10 elastic constants in VASP, 6 runs (100 atoms): 996 to 1,799 s each on 16 vCPUs (AMD EPYC, Intel Xeon).", "HSE06 levels in VASP, 4 runs (100 atoms): 139 to 222 s each on 16 vCPUs (AMD EPYC, Intel Xeon).", "r²SCAN optical spectrum in VASP, 4 runs (100 atoms): 601 to 748 s each on 16 vCPUs (AMD EPYC, Intel Xeon).", "r²SCAN response to a field in VASP, with no result: 171 s on 16 vCPUs (AMD EPYC)."]}